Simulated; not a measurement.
{"formula": "La2Ir3Pd2B4", "space_group": "Fmmm", "property": "optical response and colour of a metal", "method": {"name": "r²SCAN", "program": "dft", "known_error": "In our tests on 21 metals, its reflectance near 633 nm missed the measured one by 4 percentage points in the median, but by 19 to 28 in copper, TiN and AuAl₂, and in an earlier test by 38 in VN."}, "notes": ["The spectrum is that of independent particles, without local fields or spin–orbit coupling. The free electrons' damping isn't calculated, but taken as 0.1 eV. The transitions between bands are smeared by 0.1 eV, and their lifetimes, which would smooth peaks and dips, are left out.", "A reflectance is a flat surface's at normal incidence, and the colour is that of its mirror reflection in daylight. They and ε are means over polarisations. The film is free-standing and has that mean ε, and the sunlight is AM1.5G. The sphere is far smaller than the wavelength, and a value for a range is a mean over photon energy. The dip is the lowest clear local minimum from 390 to 750 nm, and its place is only rough.", "r²SCAN misplaces the f levels of La, so the transitions from or to them are unreliable.", "The lowest plasmon is taken as the first energy at which ε₁ rises through zero with an ε₂ under 2, or under 5 if that zero is sharp. The strongest peak of energy loss can lie far higher. Over 8 eV ε₁ often grazes zero, so the plasmon can be many eV wide, and another zero could have counted. Its energy hasn't been tested against measurement."], "structure": {"cell": {"a": 5.462, "b": 10.527, "c": 11.259}, "sites": [["La", "8i", 0, 0, 0.3531], ["Ir", "4a", 0, 0, 0], ["Ir", "8f", 0.25, 0.25, 0.25], ["Pd", "8e", 0.25, 0.25, 0], ["B", "16m", 0, 0.1541, 0.1362]], "relaxed_in": "r²SCAN", "starting_structure": "a calculated one from the Open Quantum Materials Database"}, "values": {"unscreened_plasma_energy_of_free_electrons_eV": 3.13, "least_unscreened_plasma_energy_over_polarisations_eV": 2.55, "polarisation_of_plasmon_and_onset": "along b", "lowest_plasmon_eV": 13.12, "interband_onset_eV": null, "reflectance_percent": {"450 nm": 37, "550 nm": 44, "633 nm": 47, "650 nm": 48}, "permittivity_at_633_nm": {"ε1": 3.0, "ε2": 15}, "dip_in_reflectance": {"wavelength_nm": 460, "reflectance_percent": 37}, "interband_ε2": {"0.5 eV": 55, "0.75 eV": 28, "1 eV": 24, "1.25 eV": 18, "1.5 eV": 19, "2 eV": 15, "3 eV": 11, "5 eV": 9.6}, "colour_CIELAB": {"L*": 72, "a*": 1, "b*": 7, "C*": 7}, "sunlight_absorbed_by_an_opaque_piece_percent": 50, "daylight_through_a_10_nm_film_percent": 34, "width_of_hyperbolic_range_eV": 0.0, "absorption_of_a_small_sphere_in_water_um2_per_um3": {"400 to 700 nm": 15, "700 to 1350 nm": 6.2}, "mean_interband_ε2_from_800_to_2500_nm": 26}, "ground_state": {"method": "r²SCAN", "program": "dft", "energy_above_hull_meV_per_atom": 99, "magnetic_order": "none"}, "notes_on_the_results": {"notes": ["The free electrons' plasma energy is 3.13 eV (3.2 along a, 3.6 along b and 2.6 along c). The plasmon is given for light polarised along b, where the crystal conducts best. That polarisation's ε₁ first rises through zero at 2.58 eV, but with an ε₂ of 7.6 that is too damped to count as a plasmon. The lowest zero that is sharp, or has little loss, is the plasmon at 13.12 eV.", "Up to 8 eV, the mean ε₂ of the transitions between bands has a local peak of 13 at 3.2 eV. For light polarised along b, the ε₂ of the transitions between bands is already over 1 at 0.3 eV, the lowest energy that is looked at, so no onset is given. A clear window, in which it stays under 1 just above the plasmon, is looked for only where the plasmon lies under 5 eV.", "At 633 nm, by axis, ε is 1.4 + 12i along a, −0.62 + 13i along b and 8.2 + 20i along c. Depending on the polarisation, it reflects 44% along a, 48% along b and 49% along c, a contrast of 5 points.", "The absorption of a small sphere of it in water has no strong, clear peak between 0.5 and 5 eV, but rises to 42 μm² per μm³ by 5 eV. The sphere's plasmon needs ε₁ near −3.5 and a small ε₂.", "From 0.92 eV to 2.57 eV, ε₁ is negative for one polarisation and positive for another, and that is the widest of several such stretches. But to count as hyperbolic it has to be larger in size than ε₂ in both, and no such range is 0.05 eV wide. Within that stretch it comes nearest at 1.68 eV, where ε is 2.5 + 15i along a, −7.9 + 17i along b and 13 + 19i along c."]}, "run_times": {"this_property": ["r²SCAN single point with independent-particle optics (11 atoms, 384 k-points, 96-point k-mesh for the optics, 162 bands, k·p interpolation between the k-points): 2.5 min on 4 vCPUs (Intel Xeon)."]}}